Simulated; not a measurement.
{"film": "amorphous InGaZnO₄ (cooled at 270 K/ps)", "defect": "one H in an oxygen vacancy", "method": "Plane-wave PAW DFT in VASP 6.6.1, with the potentials In_d, Ga_d_GW, Zn, O and H, at 450 eV, in a periodic amorphous cell of about 72 metal atoms, made self-consistent at the one k-point (¼, ¼, ¼). Each run begins with a rough one in PBEsol, which in a charged cell gives a BRMIX warning, as it starts from neutral atoms. Every run is a single point at a structure that r²SCAN relaxed in our DFT code, in a cell that a learned potential had quenched. A defect's structure is a minimum from a search about one site. It needn't be the lowest there, nor its charge the stable one. The cell has one defect for about 100 O, and a uniform background cancels any charge. Its O are matched to the perfect film's by the least movement, which also names any vacant site, and a distance from the defect is from the nearest of that site and its H. r²SCAN and LAK are meta-GGAs, and HSE06 is a screened hybrid. A hyperfine coupling, as ESR or ENDOR sees it, is between the cell's one unpaired electron and a nucleus, with the atoms at rest, scalar relativity and no spin–orbit coupling. It has an isotropic (Fermi contact) part and a dipolar one, and its principal values include both. The core's polarisation is included for O, and left out for the metals. The nuclear g-factors are 5.586 for ¹H, −0.758 for ¹⁷O, 1.231 for ¹¹⁵In, 1.344 for ⁶⁹Ga and 0.350 for ⁶⁷Zn, from PySCF's table. An atom's spin is that within its own sphere, so the atoms' spins add up to less than one, and H's small sphere holds only about 37% of a neutral H atom's. The spread is the share of the atoms over which the spin lies, by the participation ratio of their spins' sizes. The pattern's standard deviation is that in field of all the ESR lines together, resolved splittings included, from the couplings of all the cell's In, Ga and H, taken as those isotopes, over all directions, at a g of 2 and in a much greater field. It isn't one line's width, and where one nucleus gives most of it, ESR may see separate lines. In, Ga and Zn count as bonded to O within 2.65, 2.35 and 2.5 Å, and to H within 2.45, 2.2 and 2.25, and H to O within 1.3.", "film's_making": "The film is modelled by 8 cubic, periodic and stoichiometric cells of 168 atoms, with no surface and no hydrogen of their own. A learned potential cooled each from a melt, at 270 K/ps from 1,900 to 700 K, at no pressure. r²SCAN relaxed the cells to zero pressure, though a cube keeps a shear stress of about 1 GPa, and aged them: it put a vacancy (neutral, and +2) or a proton at each O, or a hydride beside each metal atom, relaxed, undid that and relaxed again, and kept any form that was over 0.04 eV lower with no O–O or metal–metal bond. A wider search can still find lower ones. A sputtered or ALD film isn't made so, and its structure may differ.", "known_errors": "Such a form is almost never the stable one, and many sites have none. Of about 2,100, 99% lay over the mean of the two neighbouring charges in HSE06, and a neutral H atom by 1.7 to 3.2 eV. In eight small radicals in r²SCAN, each element's largest principal values were on average within 3% of those of PySCF with all electrons. In another, whose spin lies in a p orbital of O, r²SCAN's isotropic part there was 50% too large, and HSE06's 4%. At a Zn with spin in its d shell, the core's term that is left out can exceed the isotropic coupling. In six defects' cells in r²SCAN, four k-points moved the largest isotropic coupling by at most 3%, though in three the gap closed, so a larger cell, which wasn't tried, might not hold the electron so. LAK's and HSE06's values are at r²SCAN's structure, and would differ at their own. No second code has repeated a film.", "lab_check": "Against the largest principal values at ten nuclei, of interstitial Zn in ZnSe, H in CaF₂, muonium in MgO and the radicals ZnH, GaO and InO, HSE06's median miss was 5%, with eight within 30%, which passes our bars of 15% and three quarters. r²SCAN's was 5%, and LAK's 6%. But the only Ga and In among them, in GaO and InO, were 46 and 68% too small in HSE06, 30 and 44% in r²SCAN, and 10 and 12% in LAK. We found no measured coupling of a vacancy, or in a film.", "series": "Hyperfine couplings: single H atoms in oxygen vacancies in amorphous InGaZnO₄ (cooled at 270 K/ps)", "cell": {"name": "cell 6, site 118", "atoms_with_no_defect": "In24 Ga24 Zn24 O96", "side_Å": 12.91, "film's_density_g/cm³": 5.75}, "charge": "0", "hydrogen_is": "H on metal", "metals_about_the_vacant_site_in_the_perfect_film": "In2Ga", "atoms_within_4_Å_of_the_defect_or_described_below,_by_their_numbers_in_this_cell,_xyz_in_Å": "the vacant site: 0.08 0.09 1.15; H 167: 0.00 0.00 0.00; In 19: -1.30 -1.23 -0.04; Ga 27: 1.14 -0.22 2.67; Zn 61: 1.50 0.66 -1.08; O 126: 1.48 1.62 2.40; O 146: 0.52 2.28 -0.87; In 17: 0.29 2.79 1.18; O 82: 2.56 -0.85 -0.44; O 92: -0.61 -2.67 1.30; O 112: -0.31 -2.03 -1.98; O 122: -2.80 0.14 -0.81; In 3: -1.73 1.94 -1.36; O 163: -1.74 2.41 0.84; Zn 66: 1.51 -2.21 -1.42; O 159: -2.84 -0.96 1.83; O 91: -0.83 0.73 -3.00; O 90: 2.98 -0.58 2.87; O 114: 2.17 0.14 -2.80; O 106: 0.91 -0.54 4.57; Zn 70: 3.49 -1.36 1.17; Ga 36: -0.75 -1.05 -3.48; O 144: -2.29 1.46 3.76; O 73: -2.71 -2.60 -0.88; Ga 31: -2.96 -0.22 3.60; In 1: 3.66 1.81 2.67; In 20: 1.21 1.37 5.43", "about_this_form": ["In r²SCAN this form's highest filled level lies over the conduction edge or within 0.3 eV of it, so in a larger cell the band may take its electrons."], "electrons": "one more than O²⁻, OH⁻, H⁻ and H₂ need", "spin's_spread": {"r²SCAN": 0.02, "LAK": 0.021, "HSE06": 0.018}, "atom_with_the_most_spin_in_its_sphere": {"r²SCAN": "Ga 27", "LAK": "Ga 27", "HSE06": "Ga 27"}, "nuclei,_which_are_any_H_and_the_atoms_with_the_most_spin_or_contact_density": [{"nucleus": "¹H of atom 167", "neighbours_(and_how_many_O_each_metal_has)": "In at 1.79 Å (5 O), Zn at 1.96 Å (3 O); nearest O at 2.50 and 2.74 Å", "spin_in_s,_p_and_d": {"r²SCAN": "0.013 0.001 0.000", "LAK": "0.014 0.001 0.000", "HSE06": "0.011 0.001 0.000"}, "isotropic_coupling_MHz": {"r²SCAN": 53.4, "LAK": 55.3, "HSE06": 43.6}, "principal_values_MHz": {"r²SCAN": [49.6, 50.2, 60.5], "LAK": [51.5, 52.1, 62.2], "HSE06": [39.4, 40.0, 51.3]}}, {"nucleus": "⁶⁹Ga of atom 27", "neighbours": "O at 1.89, 1.89 and 1.94 Å; nearest metal In at 2.99 Å", "from_the_defect_Å": 1.88, "in_the_perfect_film": "O at 1.82, 1.85, 1.90 and 1.91 Å; nearest metal In at 3.04 Å", "moved_from_there_Å": 0.08, "spin_in_s,_p_and_d": {"r²SCAN": "0.208 0.134 -0.006", "LAK": "0.216 0.131 -0.008", "HSE06": "0.216 0.133 -0.002"}, "isotropic_coupling_MHz": {"r²SCAN": 4092, "LAK": 4352, "HSE06": 4215}, "principal_values_MHz": {"r²SCAN": [4013, 4015, 4249], "LAK": [4268, 4270, 4518], "HSE06": [4134, 4135, 4377]}}, {"nucleus": "¹⁷O of atom 126", "neighbours_(and_how_many_O_each_metal_has)": "Ga at 1.89 Å (3 O), In at 2.06 Å (4 O), In at 2.21 Å (6 O)", "from_the_defect_Å": 2.41, "in_the_perfect_film": "Ga at 1.90 Å (4 O), In at 2.11 Å (5 O), In at 2.23 Å (6 O), In at 2.46 Å (6 O)", "moved_from_there_Å": 0.46, "spin_in_s,_p_and_d": {"r²SCAN": "0.008 0.055 0.000", "LAK": "0.008 0.061 0.000", "HSE06": "0.009 0.054 0.000"}, "isotropic_coupling_MHz": {"r²SCAN": -78, "LAK": -79, "HSE06": -81}, "principal_values_MHz": {"r²SCAN": [-66, -67, -101], "LAK": [-67, -68, -101], "HSE06": [-69, -70, -104]}}, {"nucleus": "¹⁷O of atom 106", "neighbours_(and_how_many_O_each_metal_has)": "Ga at 1.94 Å (3 O), In at 2.11 Å (5 O), In at 2.20 Å (5 O), In at 2.28 Å (6 O)", "from_the_defect_Å": 3.57, "in_the_perfect_film": "Ga at 1.91 Å (4 O), In at 2.17 Å (6 O), In at 2.20 Å (5 O), In at 2.27 Å (6 O)", "moved_from_there_Å": 0.14, "spin_in_s,_p_and_d": {"r²SCAN": "0.009 0.042 0.000", "LAK": "0.008 0.048 0.000", "HSE06": "0.009 0.041 0.000"}, "isotropic_coupling_MHz": {"r²SCAN": -79.1, "LAK": -78.4, "HSE06": -81.6}, "principal_values_MHz": {"r²SCAN": [-70.2, -70.4, -96.7], "LAK": [-69.3, -69.5, -96.6], "HSE06": [-72.5, -72.9, -99.3]}}, {"nucleus": "¹¹⁵In of atom 1", "neighbours": "O at 2.11, 2.18, 2.20, 2.21, 2.33 and 2.49 Å; nearest metal Ga at 3.11 Å", "from_the_defect_Å": 4.25, "in_the_perfect_film": "O at 2.10, 2.17, 2.19, 2.23, 2.34 and 2.57 Å; nearest metal Ga at 3.08 Å", "moved_from_there_Å": 0.05, "spin_in_s,_p_and_d": {"r²SCAN": "0.007 0.002 0.000", "LAK": "0.007 0.002 0.000", "HSE06": "0.007 0.002 0.000"}, "isotropic_coupling_MHz": {"r²SCAN": 216, "LAK": 176, "HSE06": 200}, "principal_values_MHz": {"r²SCAN": [213, 213, 221], "LAK": [173, 174, 182], "HSE06": [197, 197, 206]}}, {"nucleus": "¹¹⁵In of atom 19", "neighbours": "O at 2.09, 2.13, 2.17, 2.32 and 2.44 Å; H at 1.79 Å; nearest metal Ga at 2.98 Å", "from_the_defect_Å": 1.79, "in_the_perfect_film": "O at 2.07, 2.14, 2.14, 2.19, 2.29 and 2.35 Å; nearest metal Ga at 2.95 Å", "moved_from_there_Å": 0.19, "spin_in_s,_p_and_d": {"r²SCAN": "0.002 0.004 0.002", "LAK": "0.002 0.003 0.002", "HSE06": "0.002 0.003 0.002"}, "isotropic_coupling_MHz": {"r²SCAN": 62.0, "LAK": 56.0, "HSE06": 51.5}, "principal_values_MHz": {"r²SCAN": [55.1, 56.6, 74.4], "LAK": [48.5, 50.9, 68.7], "HSE06": [45.2, 46.1, 63.3]}}, {"nucleus": "¹¹⁵In of atom 20", "neighbours": "O at 2.09, 2.11, 2.11, 2.14 and 2.21 Å; nearest metal Ga at 3.12 Å", "from_the_defect_Å": 4.6, "in_the_perfect_film": "O at 2.12, 2.14, 2.15, 2.17, 2.23 and 2.46 Å; nearest metal Ga at 3.08 Å", "moved_from_there_Å": 0.16, "spin_in_s,_p_and_d": {"r²SCAN": "0.004 0.001 0.000", "LAK": "0.004 0.001 0.000", "HSE06": "0.004 0.001 0.000"}, "isotropic_coupling_MHz": {"r²SCAN": 124, "LAK": 99, "HSE06": 111}, "principal_values_MHz": {"r²SCAN": [122, 122, 127], "LAK": [97, 97, 103], "HSE06": [109, 110, 115]}}], "ESR_pattern's_standard_deviation_mT": {"whole": {"r²SCAN": 165.9, "LAK": 175.4, "HSE06": 170.4}, "without_the_nucleus_that_adds_most": {"r²SCAN": 28.2, "LAK": 22.9, "HSE06": 25.7}}, "run_times": ["r²SCAN single point with spin, and hyperfine couplings, in VASP (168 atoms): 1,696 s on 16 vCPUs (Intel Xeon).", "LAK single point with spin, and hyperfine couplings, in VASP (168 atoms): 3,460 s on 16 vCPUs (AMD EPYC).", "HSE06 single point with spin, and hyperfine couplings, in VASP (168 atoms): 4,182 s on 32 vCPUs (Intel Xeon)."]}